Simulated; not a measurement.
{"defect": "N in place of O", "place": "2.5 Å into the monoclinic HfO₂ from interface 2, monoclinic HfO₂(001) over amorphous SiO₂", "stack": "monoclinic HfO₂(001) on amorphous SiO₂", "series": ["N on the O site in a stack of monoclinic HfO₂(001) on amorphous SiO₂, by its depth at interface 2, monoclinic HfO₂(001) over amorphous SiO₂"], "model": "The clean cell has 267 atoms and is 11.5 × 11.6 Å in the plane. It repeats 13 Å of monoclinic HfO₂ and 14 Å of amorphous SiO₂, with no vacuum. The periodic stack has 13 Å of monoclinic HfO₂(001), at its own lattice, and 14 Å of amorphous SiO₂, with two abrupt interfaces and no hydrogen. The glass was melted and quenched between the crystal's faces, with springs to keep the crystal whole, on the learned potential NEP89, and then annealed on the learned potential PET-MAD, while a restraint kept the layers from polarising along the normal. This one was chosen from 8 that r²SCAN relaxed, by their energies, gaps, built-in fields and odd coordinations. r²SCAN aged it by keeping whichever of 377 local disturbances lowered it, and relaxed its atoms and its period. It is one model of many possible local structures.", "method": "Plane-wave PAW DFT in our DFT code, with waves that fade out about a cutoff of 510 eV and end at 561, the one k-point (¼, ¼, ¼) and 0.01 eV of Gaussian smearing. The meta-GGA r²SCAN and the screened hybrid HSE06 each relaxed all the atoms, at a fixed lattice. The learned potential PET-MAD, which knows no charge, relaxed 46 starts near this site and proposed 13 forms. Rough neutral single points, and then the relaxed states' orbitals, suggested which charges could be stable with the Fermi level between about -0.3 and 5.9 eV on HSE06's scale below. No charge past ±4 was tried, nor past ±2 in a cell that differs from the clean one only by an O atom or an added H. This case is an exception, as its search went on to +5. r²SCAN relaxed the likeliest forms, and some that were built by rule, with the charge +5, +4, +3, +2, +1, 0, −1, −2 or −3. In each charge that it held, it also relaxed any new form among the lowest two that another learned potential found from those forms and 32 or more distortions. That search had two rounds, whose starts and forms are counted together, repeats included. The second had more and other distortions, and handed up to twice as many forms to r²SCAN. HSE06 relaxed the lowest of them and further starts, with the charge +5, +4, +3, +2, +1, 0 or −1. Each charge's lowest state was then solved again, in every functional, with a free spin and a search for lower electronic states. A charge counts only if it stays at the defect. Its periodic images are removed by this study's own solution of Komsa and Pasquarello's model, with a Gaussian charge and a fitted dipole between layers of calculated permittivity, lined up at the far atoms. As a check, HSE06 relaxed each state again in a cell of twice the area, without that search. A layer's band edges are calculated apart, in the same functional on a k-mesh, and lined up by the potential at its inner atoms. They are the bulk material's, and lack a thin layer's confinement, though a monolayer's are those of the lone sheet. A crystal's have r²SCAN's shift from spin–orbit coupling, which nothing else has, and a glass's lie in the tails of its bands. No energy has vibrations or temperature.", "known_errors": "Against 10 measured levels of dangling bonds at Si and SiC under SiO₂, HSE06 was 0.58 eV off on average (28% of the gap). That failed our check, as it did no better between like cases than predicting no change. On Si its +1/0 levels were on average 0.31 eV too low (28%), and its 0/−1 levels 0.13 eV too high (12%). On SiC those of a C adatom over a second-layer C, which may not be the measured centre, were 2.01 eV too high (62%). Against 46 measured levels of main-group defects in bulk crystals, placed in the middle of such stacks' channels, HSE06 gave a value for 43, and was 0.13 eV off on average (7% of the gap). That missed our marks, but beat predicting no change between like cases. Against 24 measured levels of transition metals placed likewise, HSE06 was 0.18 eV off on average (13% of the gap). That passed our check. Against 9 measured levels in insulators, which are less surely assigned, HSE06 gave a value for 7, and was 0.54 eV off on average (8% of the insulator's calculated gap), mostly too low. That missed our marks, but beat predicting no change between like cases. Against 36 measured valence offsets at insulators, HSE06 was 0.73 eV off on average (36% of their size), mostly too low. That missed our marks, but beat predicting no change between like cases. HSE06's isotropic hyperfine couplings were a median of 22% from 9 measured ones. That missed our marks, but beat predicting no change between like cases. This stack's HSE06 barrier for holes from monoclinic HfO₂ into amorphous SiO₂, as a mean over its interfaces, is 0.44 eV (43%) under the median of 2 laboratories' measurements. A 4×4 k-mesh moved r²SCAN's formation energies of seven defects by up to 0.03 eV (about 1%) in a stack on Si that is 12 Å wide, and a Si vacancy's by 0.18 eV (about 5%) in one of 11 Å. The search for forms had one round unless the method says two, and it can miss a lower one, above all in a glass. After one round, a harder search put some charge over 0.1 eV lower in r²SCAN in 18 of 70 random defects, by 0.55 eV on average (19% of those formation energies) and up to 1.3. After two, a third round did so in 8 of 50 others, by 0.47 eV on average (23% of those formation energies) and up to 1.0. A state with fewer than two unpaired electrons had our DFT code's light search for lower electronic states, and its standard one lowered none of 180 such states. In 139 defects, VASP's r²SCAN levels on the same structures differed by 0.02 eV on average (0.8% of the first layer's HSE06 gap).", "notes": ["In HSE06 these atoms have left their sites in the clean stack, by up to 2.7 Å: in charge +5, N268, Hf4 and O209; in charge +4, Hf4; in charge +3, Hf4 and O209. The energies and levels of such a charge include that rearrangement.", "In charge +3 the atoms ended in different forms in HSE06 and r²SCAN, so part of their difference is one of structure."], "conventions": "Edges, levels and orbitals count from each functional's own valence edge of monoclinic HfO₂, where that layer comes nearest to the defect. A formation energy has the Fermi level there, and exchanges atoms with N₂ molecules and O₂ molecules. Atoms keep their numbers in the clean stack. The near atoms' places count from the defect's centre, with z across the layers. Each is at its periodic image nearest that, so a bond may cross the cell's edge. An IAO charge is an atom's charge in our DFT code's intrinsic atomic orbitals. A distortion includes any shift of whole layers against each other, which so small a cell can exaggerate.", "the_site_in_the_clean_stack_in_HSE06": {"atoms": [{"atom": "O120", "bonds_angstrom": ["Hf 2.188", "Hf 2.199", "Hf 2.219", "Hf 2.272"], "bond_angles_degrees": [99.9, 101.0, 101.8, 105.4, 116.6, 128.1], "iao_charge": -0.82}]}, "band_edges_eV": {"HSE06": {"monoclinic HfO₂": {"valence": 0.0, "conduction": 5.68}, "amorphous SiO₂": {"valence": -0.6, "conduction": 6.87}}, "HISS": {"monoclinic HfO₂": {"valence": 0.0, "conduction": 6.51}, "amorphous SiO₂": {"valence": -0.66, "conduction": 7.88}}, "TASK": {"monoclinic HfO₂": {"valence": 0.0, "conduction": 5.51}, "amorphous SiO₂": {"valence": -0.54, "conduction": 7.96}}, "r²SCAN": {"monoclinic HfO₂": {"valence": 0.0, "conduction": 4.58}, "amorphous SiO₂": {"valence": -0.5, "conduction": 5.87}}, "G₀W₀ from HSE06, in the bulk crystal, on HSE06's scale, with no like correction to the defect's levels": {"known_error": "G₀W₀'s edges aren't shown to be better than the hybrids'. It has no vertex terms or vibrations, its gap of Si is 1.41 eV, or 26% over the 1.12 measured at room temperature, and a start from r²SCAN made seven crystals' gaps 6 to 15% narrower.", "monoclinic HfO₂": {"valence": -0.84, "conduction": 5.76}}}, "lowest held charges as the Fermi level rises through the gap of monoclinic HfO₂": {"HSE06": ["+5", "+3", "+2", "+1", "−1"], "HISS": ["+5", "+3", "+2", "+1", "−1"], "TASK": ["+4", "+3", "+2", "−1"], "r²SCAN": ["+5", "+4", "+3", "+2", "+1", "−1"]}, "charge_transition_levels": [{"charges": "+5/+4", "eV": {"HSE06": 1.13, "HISS": 1.58, "TASK": -0.08, "r²SCAN": 0.15}, "against monoclinic HfO₂": {"in the gap": ["HSE06", "HISS", "r²SCAN"], "under the valence edge": ["TASK"]}, "in_HSE06": {"both_charges_can_be_the_lowest": false, "mass_weighted_distortion_angstrom_root_u": 13.4, "note": "The two charges differ in their bonds, so the distortion and any relaxation energy include that rebonding, which may have a barrier.", "from the edges of monoclinic HfO₂, eV": {"over_valence": 1.13, "under_conduction": 4.55}, "from the edges of amorphous SiO₂, eV": {"over_valence": 1.73, "under_conduction": 5.74}, "at the fixed atoms of charge +5": {"vertical_level_eV": 3.81, "relaxation_energy_eV": 2.68}, "eV in a cell of twice the area": 1.11}}, {"charges": "+5/+3", "eV": {"HSE06": 1.03, "HISS": 1.44, "TASK": 0.25, "r²SCAN": 0.17}, "against monoclinic HfO₂": {"in the gap": ["HSE06", "HISS", "TASK", "r²SCAN"]}, "in_HSE06": {"both_charges_can_be_the_lowest": true, "mass_weighted_distortion_angstrom_root_u": 21.3, "note": "The two charges differ in their bonds, so the distortion and any relaxation energy include that rebonding, which may have a barrier.", "from the edges of monoclinic HfO₂, eV": {"over_valence": 1.03, "under_conduction": 4.65}, "from the edges of amorphous SiO₂, eV": {"over_valence": 1.63, "under_conduction": 5.84}, "eV in a cell of twice the area": 0.94}}, {"charges": "+4/+3", "eV": {"HSE06": 0.93, "HISS": 1.29, "TASK": 0.58, "r²SCAN": 0.18}, "against monoclinic HfO₂": {"in the gap": ["HSE06", "HISS", "TASK", "r²SCAN"]}, "in_HSE06": {"both_charges_can_be_the_lowest": false, "mass_weighted_distortion_angstrom_root_u": 11.9, "note": "The two charges differ in their bonds, so the distortion and any relaxation energy include that rebonding, which may have a barrier.", "from the edges of monoclinic HfO₂, eV": {"over_valence": 0.93, "under_conduction": 4.75}, "from the edges of amorphous SiO₂, eV": {"over_valence": 1.54, "under_conduction": 5.93}, "at the fixed atoms of charge +4": {"vertical_level_eV": 3.16, "relaxation_energy_eV": 2.23}, "eV in a cell of twice the area": 0.77}}, {"charges": "+3/+2", "eV": {"HSE06": 1.66, "HISS": 2.2, "TASK": 1.1, "r²SCAN": 0.9}, "against monoclinic HfO₂": {"in the gap": ["HSE06", "HISS", "TASK", "r²SCAN"]}, "in_HSE06": {"both_charges_can_be_the_lowest": true, "mass_weighted_distortion_angstrom_root_u": 20.0, "note": "The two charges differ in their bonds, so the distortion and any relaxation energy include that rebonding, which may have a barrier.", "from the edges of monoclinic HfO₂, eV": {"over_valence": 1.66, "under_conduction": 4.02}, "from the edges of amorphous SiO₂, eV": {"over_valence": 2.27, "under_conduction": 5.2}, "at the fixed atoms of charge +3": {"vertical_level_eV": 3.79, "relaxation_energy_eV": 2.13}, "eV in a cell of twice the area": 1.71}}, {"charges": "+2/+1", "eV": {"HSE06": 1.89, "HISS": 2.44, "TASK": 1.51, "r²SCAN": 1.14}, "against monoclinic HfO₂": {"in the gap": ["HSE06", "HISS", "TASK", "r²SCAN"]}, "in_HSE06": {"both_charges_can_be_the_lowest": true, "mass_weighted_distortion_angstrom_root_u": 4.9, "note": "The two charges differ in their bonds, so the distortion and any relaxation energy include that rebonding, which may have a barrier.", "from the edges of monoclinic HfO₂, eV": {"over_valence": 1.89, "under_conduction": 3.8}, "from the edges of amorphous SiO₂, eV": {"over_valence": 2.49, "under_conduction": 4.98}, "at the fixed atoms of charge +2": {"vertical_level_eV": 3.51, "relaxation_energy_eV": 1.62}, "at the fixed atoms of charge +1": {"vertical_level_eV": 0.38, "relaxation_energy_eV": 1.51}, "eV in a cell of twice the area": 1.92}}, {"charges": "+1/0", "eV": {"HSE06": 2.51, "HISS": 2.96, "TASK": 1.74, "r²SCAN": 1.59}, "against monoclinic HfO₂": {"in the gap": ["HSE06", "HISS", "TASK", "r²SCAN"]}, "in_HSE06": {"both_charges_can_be_the_lowest": false, "mass_weighted_distortion_angstrom_root_u": 7.2, "note": "The two charges differ in their bonds, so the distortion and any relaxation energy include that rebonding, which may have a barrier.", "from the edges of monoclinic HfO₂, eV": {"over_valence": 2.51, "under_conduction": 3.17}, "from the edges of amorphous SiO₂, eV": {"over_valence": 3.11, "under_conduction": 4.36}, "at the fixed atoms of charge 0": {"vertical_level_eV": 0.12, "relaxation_energy_eV": 2.39}, "eV in a cell of twice the area": 2.52}}, {"charges": "+1/−1", "eV": {"HSE06": 2.16, "HISS": 2.71, "TASK": 1.5, "r²SCAN": 1.36}, "against monoclinic HfO₂": {"in the gap": ["HSE06", "HISS", "TASK", "r²SCAN"]}, "in_HSE06": {"both_charges_can_be_the_lowest": true, "mass_weighted_distortion_angstrom_root_u": 9.2, "note": "The two charges differ in their bonds, so the distortion and any relaxation energy include that rebonding, which may have a barrier.", "from the edges of monoclinic HfO₂, eV": {"over_valence": 2.16, "under_conduction": 3.52}, "from the edges of amorphous SiO₂, eV": {"over_valence": 2.77, "under_conduction": 4.71}, "eV in a cell of twice the area": 2.16}}, {"charges": "0/−1", "eV": {"HSE06": 1.81, "HISS": 2.45, "TASK": 1.26, "r²SCAN": 1.13}, "against monoclinic HfO₂": {"in the gap": ["HSE06", "HISS", "TASK", "r²SCAN"]}, "in_HSE06": {"both_charges_can_be_the_lowest": false, "mass_weighted_distortion_angstrom_root_u": 4.6, "from the edges of monoclinic HfO₂, eV": {"over_valence": 1.81, "under_conduction": 3.87}, "from the edges of amorphous SiO₂, eV": {"over_valence": 2.42, "under_conduction": 5.06}, "at the fixed atoms of charge 0": {"vertical_level_eV": 3.33, "relaxation_energy_eV": 1.52}, "at the fixed atoms of charge −1": {"vertical_level_eV": 0.47, "relaxation_energy_eV": 1.35}, "eV in a cell of twice the area": 1.81}}], "U = E(q+1) + E(q−1) − 2E(q), in eV, by q": {"+4": {"HSE06": -0.19, "HISS": -0.29, "TASK": 0.66, "r²SCAN": 0.03}, "+3": {"HSE06": 0.73, "HISS": 0.91, "TASK": 0.53, "r²SCAN": 0.72}, "+2": {"HSE06": 0.22, "HISS": 0.24, "TASK": 0.41, "r²SCAN": 0.24}, "+1": {"HSE06": 0.62, "HISS": 0.52, "TASK": 0.23, "r²SCAN": 0.45}, "0": {"HSE06": -0.7, "HISS": -0.51, "TASK": -0.48, "r²SCAN": -0.45}}, "charge_states": [{"charge": "+5", "formation_energy_eV": {"HSE06": -2.51, "HISS": -4.68, "r²SCAN": 1.56}, "in_HSE06": {"net_spin_moment_mu_B": 0, "atoms": [{"atom": "N268", "bonds_angstrom": {"O209": 1.181, "O126": 1.305, "Hf14": 2.548}, "bond_angles_degrees": [115.7, 116.7, 127.1], "iao_charge": 0.33}, {"atom": "Hf4", "bonds_angstrom": {"O131": 1.87, "O203": 1.973, "O143": 2.039, "O208": 2.141, "O126": 2.246, "O134": 2.29}, "iao_charge": 1.55, "iao_charge_in_the_clean_stack": 1.6}, {"atom": "O101", "bonds_angstrom": {"Hf10": 2.036, "Hf14": 2.075, "Hf20": 2.09}, "bond_angles_degrees": [109.3, 111.3, 135.7], "iao_charge": -0.75, "iao_charge_in_the_clean_stack": -0.78}, {"atom": "O137", "bonds_angstrom": {"Si180": 1.588, "Hf10": 2.032}, "bond_angles_degrees": [128.8], "iao_charge": -0.87, "iao_charge_in_the_clean_stack": -0.87}, {"atom": "O209", "bonds_angstrom": {"N268": 1.181}, "iao_charge": -0.25, "iao_charge_in_the_clean_stack": -0.84}, {"atom": "Hf9", "bonds_angstrom": {"O128": 1.886, "O107": 2.034, "O100": 2.05, "O217": 2.105, "O243": 2.142}, "iao_charge": 1.63, "iao_charge_in_the_clean_stack": 1.59}, {"atom": "Hf14", "bonds_angstrom": {"O87": 2.009, "O71": 2.036, "O101": 2.075, "O95": 2.148, "O65": 2.199, "O112": 2.215, "N268": 2.548}, "iao_charge": 1.54, "iao_charge_in_the_clean_stack": 1.56}, {"atom": "O126", "bonds_angstrom": {"N268": 1.305, "Hf8": 2.201, "Hf4": 2.246}, "bond_angles_degrees": [107.9, 124.6, 126.8], "iao_charge": -0.43, "iao_charge_in_the_clean_stack": -0.79}], "new_bonds_angstrom": {"Hf2–O96": 2.74, "Hf4–O134": 2.29, "Hf4–O143": 2.04, "Hf4–O208": 2.14, "Hf14–N268": 2.55, "O126–N268": 1.3, "O139–Si180": 1.73, "O209–N268": 1.18}, "broken_bonds_angstrom": {"Hf4–O101": 5.51, "Hf4–O137": 4.47, "Hf4–O209": 3.25, "Hf9–O209": 3.58, "Hf14–O126": 3.34, "Si180–O209": 3.76}, "largest_move_of_a_host_atom_angstrom": {"within 5 Å": 2.75, "beyond": 0.36}, "localised_orbitals": [{"eV": 3.09, "spin": "both", "filling": 0.0, "share_on_the_near_atoms": 0.96, "largest_shares": {"N268": 0.43, "O209": 0.3, "O126": 0.12}}], "included_correction_for_periodic_images_eV": 1.17, "near_atoms_angstrom": {"O209": [0.24, -1.24, -0.86], "Hf13": [1.6, 1.17, 1.3], "O76": [0.21, 0.1, 2.44], "N268": [0.22, -2.4, -0.64], "Hf20": [-1.76, -0.31, 1.8], "O100": [-2.01, 1.41, 0.68], "Hf9": [-1.09, 2.08, -1.02], "O107": [0.43, 2.53, 0.26], "O99": [2.39, -0.68, 0.8], "O101": [-1.89, -1.97, 0.53], "O125": [2.54, 1.53, -0.62], "O217": [-2.51, 0.92, -2.05], "O126": [0.95, -3.14, -1.43], "O87": [0.95, -2.88, 1.97], "O137": [-2.22, -1.67, -2.4], "O131": [2.75, -0.95, -2.36], "O65": [-1.28, -2.13, 2.99], "Hf14": [-0.85, -3.55, 1.37], "O243": [0.11, 3.08, -2.48], "Si180": [-2.6, -0.31, -3.14], "O203": [0.26, -1.92, -3.72], "Hf10": [-3.2, -2.62, -0.9], "O128": [-2.06, 3.67, -0.74], "Hf4": [2.09, -2.47, -3.24], "O112": [-2.41, -4.41, 0.05], "O95": [0.22, -5.25, 0.59], "Hf8": [1.51, -5.23, -1.01], "O143": [3.16, -3.95, -2.33], "O71": [-2.07, -4.58, 2.63], "O134": [0.97, -4.22, -4.2], "O208": [2.72, -2.23, -5.27]}}, "change of HSE06's formation energy in a cell of twice the area, eV": 0.09}, {"charge": "+4", "formation_energy_eV": {"HSE06": -1.39, "HISS": -3.09, "r²SCAN": 1.71}, "in_HSE06": {"net_spin_moment_mu_B": 1, "atoms": [{"atom": "N268", "bonds_angstrom": {"O209": 1.148}, "iao_charge": 0.15}, {"atom": "O209", "bonds_angstrom": {"N268": 1.148, "Hf9": 2.497}, "bond_angles_degrees": [103.0], "iao_charge": -0.05, "iao_charge_in_the_clean_stack": -0.84}, {"atom": "Hf4", "bonds_angstrom": {"O131": 1.909, "O203": 1.966, "O126": 1.991, "O143": 2.071, "O134": 2.281, "O208": 2.483}, "iao_charge": 1.53, "iao_charge_in_the_clean_stack": 1.6}, {"atom": "O101", "bonds_angstrom": {"Hf10": 2.079, "Hf14": 2.088, "Hf20": 2.14}, "bond_angles_degrees": [108.4, 108.6, 127.8], "iao_charge": -0.76, "iao_charge_in_the_clean_stack": -0.78}, {"atom": "O137", "bonds_angstrom": {"Si180": 1.585, "Hf10": 2.007}, "bond_angles_degrees": [130.6], "iao_charge": -0.85, "iao_charge_in_the_clean_stack": -0.87}, {"atom": "Hf14", "bonds_angstrom": {"O87": 1.998, "O71": 2.047, "O101": 2.088, "O95": 2.091, "O112": 2.198, "O65": 2.234}, "iao_charge": 1.6, "iao_charge_in_the_clean_stack": 1.56}, {"atom": "O126", "bonds_angstrom": {"Hf8": 1.972, "Hf4": 1.991}, "bond_angles_degrees": [106.4], "iao_charge": -0.75, "iao_charge_in_the_clean_stack": -0.79}, {"atom": "Si180", "bonds_angstrom": {"O137": 1.585, "O144": 1.599, "O217": 1.647, "O139": 1.72}, "bond_angles_degrees": [98.8, 100.2, 108.9, 111.9, 114.9, 119.6], "iao_charge": 1.76, "iao_charge_in_the_clean_stack": 1.75}], "new_bonds_angstrom": {"Hf4–O134": 2.28, "Hf4–O143": 2.07, "Hf4–O208": 2.48, "O139–Si180": 1.72, "O209–N268": 1.15}, "broken_bonds_angstrom": {"Hf4–O101": 4.61, "Hf4–O137": 4.02, "Hf4–O209": 3.23, "Hf14–O126": 2.99, "Si180–O209": 3.08}, "largest_move_of_a_host_atom_angstrom": {"within 5 Å": 2.24, "beyond": 0.33}, "hirshfeld_spins": {"N268": 0.58, "O209": 0.31}, "hyperfine_couplings_MHz": [{"atom": "O209", "isotope": "O-17", "isotropic": -29.8, "principal_values": [-151.5, 27.1, 34.8]}, {"atom": "N268", "isotope": "N-14", "isotropic": 24.3, "principal_values": [-15.0, -12.0, 100.0]}, {"atom": "Hf9", "isotope": "Hf-177", "isotropic": 15.4, "principal_values": [13.7, 13.8, 18.7]}, {"atom": "O126", "isotope": "O-17", "isotropic": -6.6, "principal_values": [-10.2, -4.9, -4.8]}], "localised_orbitals": [{"eV": -0.85, "spin": "up", "filling": 1.0, "share_on_the_near_atoms": 0.59, "largest_shares": {"N268": 0.31, "O209": 0.19}}, {"eV": 2.27, "spin": "up", "filling": 0.0, "share_on_the_near_atoms": 0.96, "largest_shares": {"N268": 0.53, "O209": 0.32}}, {"eV": 2.69, "spin": "down", "filling": 0.0, "share_on_the_near_atoms": 0.96, "largest_shares": {"N268": 0.53, "O209": 0.31}}, {"eV": 3.01, "spin": "down", "filling": 0.0, "share_on_the_near_atoms": 0.95, "largest_shares": {"N268": 0.51, "O209": 0.27}}], "included_correction_for_periodic_images_eV": 0.7, "near_atoms_angstrom": {"N268": [0.16, -0.57, -0.54], "O209": [-0.02, -0.11, -1.57], "Hf13": [1.62, 1.16, 1.3], "Hf20": [-1.71, -0.33, 1.77], "O76": [0.25, 0.08, 2.47], "O100": [-2.0, 1.41, 0.69], "O101": [-1.61, -1.95, 0.36], "Hf9": [-1.1, 2.08, -1.03], "O107": [0.44, 2.54, 0.25], "O99": [2.43, -0.69, 0.82], "O125": [2.57, 1.51, -0.6], "O217": [-2.58, 0.96, -2.07], "O131": [2.6, -1.03, -2.25], "O87": [0.97, -2.88, 1.94], "O126": [0.7, -3.33, -1.27], "O137": [-2.24, -1.62, -2.44], "O65": [-1.26, -2.16, 2.94], "Hf14": [-0.78, -3.61, 1.31], "Si180": [-2.65, -0.27, -3.16], "Hf10": [-3.11, -2.61, -0.92], "Hf4": [1.64, -2.57, -2.85], "O203": [0.02, -1.95, -3.78], "O144": [-1.97, 0.12, -4.55], "O112": [-2.37, -4.41, 0.02], "O95": [0.22, -5.33, 0.67], "Hf8": [1.42, -5.15, -1.01], "O139": [-4.36, -0.47, -3.22], "O143": [3.06, -3.99, -2.36], "O71": [-2.03, -4.58, 2.6], "O134": [0.88, -4.24, -4.21], "O208": [2.6, -2.27, -5.12]}}, "change of HSE06's formation energy in a cell of twice the area, eV": 0.08, "higher_forms_without_the_electronic_search": {"r²SCAN": [{"eV_higher": 0.24, "net_spin_moment_mu_B": 1, "new_bonds_angstrom": {"Hf4–O134": 2.27, "Hf4–O143": 2.07, "Hf4–O208": 2.8, "Hf4–N268": 2.49, "O139–Si180": 1.72, "O209–N268": 1.16}, "broken_bonds_angstrom": {"Hf4–O101": 4.25, "Hf4–O137": 3.78, "Hf4–O209": 3.21, "Si180–O209": 3.0}}, {"eV_higher": 1.33, "net_spin_moment_mu_B": 1, "new_bonds_angstrom": {"Hf2–O96": 2.67, "Hf4–O134": 2.31, "Hf4–O143": 2.06, "Hf4–O208": 2.25, "Hf14–N268": 2.37, "O126–N268": 1.53, "O139–Si180": 1.73, "O209–N268": 1.24}, "broken_bonds_angstrom": {"Hf4–O101": 5.47, "Hf4–O137": 4.33, "Hf4–O209": 3.29, "Hf9–O209": 3.43, "Hf14–O126": 3.26, "Si180–O209": 3.76}}]}}, {"charge": "+3", "formation_energy_eV": {"HSE06": -0.45, "HISS": -1.81, "r²SCAN": 1.9}, "in_HSE06": {"net_spin_moment_mu_B": 2, "atoms": [{"atom": "N268", "bonds_angstrom": {"O209": 1.212, "Hf9": 2.331, "Hf13": 2.578, "Hf20": 2.856}, "bond_angles_degrees": [83.1, 88.7, 93.5, 117.1, 123.6, 137.7], "iao_charge": -0.18}, {"atom": "O209", "bonds_angstrom": {"N268": 1.212, "Hf4": 2.289}, "bond_angles_degrees": [158.0], "iao_charge": -0.2, "iao_charge_in_the_clean_stack": -0.84}, {"atom": "Hf4", "bonds_angstrom": {"O203": 1.961, "O126": 1.975, "O131": 1.985, "O143": 2.084, "O209": 2.289, "O134": 2.315}, "iao_charge": 1.56, "iao_charge_in_the_clean_stack": 1.6}, {"atom": "O101", "bonds_angstrom": {"Hf10": 2.051, "Hf14": 2.071, "Hf20": 2.099}, "bond_angles_degrees": [109.2, 110.5, 129.8], "iao_charge": -0.75, "iao_charge_in_the_clean_stack": -0.78}, {"atom": "O137", "bonds_angstrom": {"Si180": 1.583, "Hf10": 2.024}, "bond_angles_degrees": [129.2], "iao_charge": -0.87, "iao_charge_in_the_clean_stack": -0.87}, {"atom": "Hf9", "bonds_angstrom": {"O128": 1.94, "O100": 2.054, "O107": 2.083, "O217": 2.131, "O243": 2.136, "N268": 2.331}, "iao_charge": 1.59, "iao_charge_in_the_clean_stack": 1.59}, {"atom": "Si180", "bonds_angstrom": {"O137": 1.583, "O144": 1.604, "O217": 1.645, "O139": 1.724}, "bond_angles_degrees": [100.1, 100.3, 109.7, 111.3, 113.4, 119.9], "iao_charge": 1.76, "iao_charge_in_the_clean_stack": 1.75}], "new_bonds_angstrom": {"Hf2–O131": 2.38, "Hf4–O134": 2.32, "Hf4–O143": 2.08, "Hf9–N268": 2.33, "Hf13–N268": 2.58, "Hf20–N268": 2.86, "O139–Si180": 1.72, "O209–N268": 1.21}, "broken_bonds_angstrom": {"Hf4–O101": 4.14, "Hf4–O137": 3.69, "Hf9–O209": 3.17, "Si180–O209": 3.73}, "largest_move_of_a_host_atom_angstrom": {"within 5 Å": 1.81, "beyond": 0.29}, "hirshfeld_spins": {"N268": 0.98, "O209": 0.67}, "hyperfine_couplings_MHz": [{"atom": "O209", "isotope": "O-17", "isotropic": -34.8, "principal_values": [-74.0, -58.3, 28.0]}, {"atom": "Hf9", "isotope": "Hf-177", "isotropic": 29.0, "principal_values": [24.1, 24.3, 38.6]}, {"atom": "N268", "isotope": "N-14", "isotropic": 17.6, "principal_values": [-13.2, 30.2, 35.7]}, {"atom": "Hf13", "isotope": "Hf-177", "isotropic": 8.3, "principal_values": [5.8, 6.0, 13.0]}], "localised_orbitals": [{"eV": -0.42, "spin": "up", "filling": 1.0, "share_on_the_near_atoms": 0.86, "largest_shares": {"N268": 0.43, "O209": 0.32}}, {"eV": -0.12, "spin": "up", "filling": 1.0, "share_on_the_near_atoms": 0.75, "largest_shares": {"N268": 0.38, "O209": 0.25}}, {"eV": 3.25, "spin": "down", "filling": 0.0, "share_on_the_near_atoms": 0.94, "largest_shares": {"N268": 0.44, "O209": 0.31}}, {"eV": 3.5, "spin": "down", "filling": 0.0, "share_on_the_near_atoms": 0.93, "largest_shares": {"N268": 0.44, "O209": 0.25}}], "included_correction_for_periodic_images_eV": 0.44, "near_atoms_angstrom": {"N268": [0.05, 0.05, -0.53], "O209": [0.59, -0.63, -1.38], "Hf13": [1.58, 1.15, 1.23], "Hf20": [-1.68, -0.33, 1.7], "O76": [0.25, 0.08, 2.46], "Hf9": [-1.07, 2.03, -1.01], "O101": [-1.68, -1.95, 0.37], "O100": [-2.04, 1.47, 0.72], "O107": [0.47, 2.65, 0.25], "O99": [2.47, -0.69, 0.84], "O125": [2.55, 1.45, -0.67], "O217": [-2.56, 0.94, -2.06], "O126": [0.39, -3.42, -0.92], "O137": [-2.27, -1.66, -2.45], "Hf4": [1.32, -2.54, -2.42], "Hf14": [-0.73, -3.59, 1.21], "O243": [0.05, 3.02, -2.53], "O131": [3.07, -1.69, -2.0], "Si180": [-2.67, -0.29, -3.15], "O203": [0.08, -1.79, -3.74], "Hf10": [-3.15, -2.61, -0.9], "O128": [-2.09, 3.66, -0.73], "O144": [-2.02, 0.11, -4.56], "O143": [2.63, -4.14, -2.24], "O139": [-4.39, -0.48, -3.22], "O134": [0.79, -4.13, -4.01]}}, "change of HSE06's formation energy in a cell of twice the area, eV": -0.09, "higher_forms_without_the_electronic_search": {"r²SCAN": [{"eV_higher": 0.71, "net_spin_moment_mu_B": 0, "new_bonds_angstrom": {"Hf4–O134": 2.43, "Hf4–O143": 2.12, "Hf4–N268": 2.53, "O139–Si180": 1.72, "O209–N268": 1.23}, "broken_bonds_angstrom": {"Hf4–O101": 3.94, "Hf4–O137": 3.54, "Hf4–O209": 3.02, "Si180–O209": 3.02}}, {"eV_higher": 0.83, "net_spin_moment_mu_B": 0, "new_bonds_angstrom": {"Hf4–O134": 2.38, "Hf4–O143": 2.1, "Hf9–N268": 2.24, "Hf13–N268": 2.42, "O139–Si180": 1.73, "O209–N268": 1.22}, "broken_bonds_angstrom": {"Hf4–O101": 4.04, "Hf4–O137": 3.59, "Hf9–O209": 2.89, "Si180–O209": 3.33}}, {"eV_higher": 2.69, "net_spin_moment_mu_B": 0, "new_bonds_angstrom": {"Hf9–N268": 2.71, "Hf13–N268": 2.25, "Hf20–N268": 2.22, "O76–N268": 1.28}, "broken_bonds_angstrom": {"Hf4–O101": 3.03, "Hf29–O76": 2.93}}]}}, {"charge": "+2", "formation_energy_eV": {"HSE06": 1.21, "HISS": 0.4, "r²SCAN": 2.8}, "in_HSE06": {"net_spin_moment_mu_B": 1, "atoms": [{"atom": "N268", "bonds_angstrom": {"O209": 1.366, "Hf4": 2.221, "Hf13": 2.582, "Hf20": 2.829}, "bond_angles_degrees": [68.8, 83.7, 119.1, 121.5, 130.4, 141.5], "iao_charge": -0.4}, {"atom": "O209", "bonds_angstrom": {"N268": 1.366, "Hf9": 2.099, "Hf4": 2.147}, "bond_angles_degrees": [74.8, 79.4, 147.4], "iao_charge": -0.34, "iao_charge_in_the_clean_stack": -0.84}, {"atom": "Hf4", "bonds_angstrom": {"O203": 1.91, "O131": 1.941, "O126": 1.989, "O209": 2.147, "N268": 2.221, "O137": 2.491}, "iao_charge": 1.58, "iao_charge_in_the_clean_stack": 1.6}, {"atom": "O101", "bonds_angstrom": {"Hf10": 2.064, "Hf14": 2.093, "Hf20": 2.098}, "bond_angles_degrees": [108.2, 111.8, 130.0], "iao_charge": -0.77, "iao_charge_in_the_clean_stack": -0.78}, {"atom": "Si180", "bonds_angstrom": {"O144": 1.608, "O137": 1.608, "O217": 1.636, "O139": 1.714}, "bond_angles_degrees": [98.3, 104.5, 108.3, 113.0, 113.1, 117.7], "iao_charge": 1.75, "iao_charge_in_the_clean_stack": 1.75}], "new_bonds_angstrom": {"Hf4–N268": 2.22, "Hf13–N268": 2.58, "Hf20–N268": 2.83, "O139–Si180": 1.71, "O209–N268": 1.37}, "broken_bonds_angstrom": {"Hf4–O101": 3.1, "Si180–O209": 3.0}, "largest_move_of_a_host_atom_angstrom": {"within 5 Å": 0.77, "beyond": 0.36}, "hirshfeld_spins": {"N268": 0.57, "O209": 0.28}, "hyperfine_couplings_MHz": [{"atom": "O209", "isotope": "O-17", "isotropic": -29.9, "principal_values": [-132.8, 19.6, 23.3]}, {"atom": "N268", "isotope": "N-14", "isotropic": 23.5, "principal_values": [-11.8, -9.4, 91.5]}, {"atom": "O101", "isotope": "O-17", "isotropic": -10.9, "principal_values": [-18.6, -7.1, -7.0]}, {"atom": "Hf13", "isotope": "Hf-177", "isotropic": 11.7, "principal_values": [8.4, 8.6, 18.2]}], "localised_orbitals": [{"eV": -0.48, "spin": "up", "filling": 1.0, "share_on_the_near_atoms": 0.5, "largest_shares": {"N268": 0.26, "O209": 0.11, "O203": 0.08}}, {"eV": -0.35, "spin": "up", "filling": 1.0, "share_on_the_near_atoms": 0.88, "largest_shares": {"N268": 0.44, "O209": 0.26}}, {"eV": -0.22, "spin": "down", "filling": 1.0, "share_on_the_near_atoms": 0.74, "largest_shares": {"N268": 0.39, "O209": 0.17, "O203": 0.09}}, {"eV": 3.09, "spin": "down", "filling": 0.0, "share_on_the_near_atoms": 0.95, "largest_shares": {"N268": 0.51, "O209": 0.24}}], "included_correction_for_periodic_images_eV": 0.2, "near_atoms_angstrom": {"N268": [0.04, 0.03, -0.51], "O209": [0.05, 0.42, -1.82], "Hf13": [1.57, 1.17, 1.24], "Hf20": [-1.7, -0.31, 1.69], "Hf9": [-1.01, 2.01, -0.95], "O76": [0.24, 0.07, 2.46], "Hf4": [0.43, -1.69, -1.86], "O101": [-1.7, -1.95, 0.38], "O100": [-2.06, 1.51, 0.77], "O99": [2.5, -0.66, 0.89], "O107": [0.5, 2.71, 0.28], "O125": [2.56, 1.5, -0.63], "O131": [2.34, -1.34, -1.92], "O137": [-2.02, -1.53, -2.28], "O217": [-2.67, 1.0, -1.99], "O126": [0.27, -3.38, -0.82], "Hf14": [-0.73, -3.6, 1.21], "Si180": [-2.61, -0.24, -3.05], "O203": [0.14, -1.92, -3.73], "Hf10": [-3.18, -2.64, -0.88], "O144": [-1.96, 0.15, -4.46], "O139": [-4.3, -0.55, -3.16]}}, "change of HSE06's formation energy in a cell of twice the area, eV": -0.04, "higher_forms_without_the_electronic_search": {"r²SCAN": [{"eV_higher": 0.38, "net_spin_moment_mu_B": 1, "new_bonds_angstrom": {"Hf4–O143": 2.17, "Hf9–N268": 2.16, "Hf13–N268": 2.36, "Hf20–N268": 2.38, "O139–Si180": 1.72, "O209–N268": 1.34}, "broken_bonds_angstrom": {"Hf4–O101": 3.73, "Hf4–O137": 3.31, "Si180–O209": 3.25}}, {"eV_higher": 0.93, "net_spin_moment_mu_B": 1, "new_bonds_angstrom": {"Hf4–O143": 2.14, "Hf4–N268": 2.32, "O209–N268": 1.42}, "broken_bonds_angstrom": {"Hf4–O101": 3.68, "Hf4–O137": 3.31}}, {"eV_higher": 1.03, "net_spin_moment_mu_B": 1, "new_bonds_angstrom": {"Hf4–N268": 2.26, "Hf20–N268": 2.17, "O101–N268": 1.41, "O139–Si180": 1.72}, "broken_bonds_angstrom": {"Hf4–O101": 3.14, "Si180–O209": 3.28}}, {"eV_higher": 1.44, "net_spin_moment_mu_B": 1, "new_bonds_angstrom": {"Hf4–N268": 2.7, "Hf9–N268": 2.68, "Hf13–N268": 2.23, "Hf20–N268": 2.27, "O76–N268": 1.4}, "broken_bonds_angstrom": {"Hf24–O76": 2.83, "Hf29–O76": 2.98}}]}}, {"charge": "+1", "formation_energy_eV": {"HSE06": 3.1, "HISS": 2.84, "r²SCAN": 3.93}, "in_HSE06": {"net_spin_moment_mu_B": 0, "atoms": [{"atom": "N268", "bonds_angstrom": {"O209": 1.514, "Hf9": 2.24, "Hf13": 2.281, "Hf4": 2.29, "Hf20": 2.45}, "iao_charge": -0.65}, {"atom": "Si180", "bonds_angstrom": {"O137": 1.605, "O144": 1.613, "O217": 1.631, "O139": 1.712}, "bond_angles_degrees": [98.7, 104.5, 108.5, 111.9, 113.1, 118.1], "iao_charge": 1.75, "iao_charge_in_the_clean_stack": 1.75}, {"atom": "O209", "bonds_angstrom": {"N268": 1.514, "Hf9": 2.024, "Hf4": 2.066}, "bond_angles_degrees": [77.1, 77.9, 143.0], "iao_charge": -0.45, "iao_charge_in_the_clean_stack": -0.84}], "new_bonds_angstrom": {"Hf4–N268": 2.29, "Hf9–N268": 2.24, "Hf13–N268": 2.28, "Hf20–N268": 2.45, "O139–Si180": 1.71, "O209–N268": 1.51}, "broken_bonds_angstrom": {"Si180–O209": 3.16}, "largest_move_of_a_host_atom_angstrom": {"within 5 Å": 0.96, "beyond": 0.36}, "localised_orbitals": [{"eV": 0.13, "spin": "both", "filling": 1.0, "share_on_the_near_atoms": 0.84, "largest_shares": {"N268": 0.47, "O209": 0.12}}, {"eV": 0.83, "spin": "both", "filling": 1.0, "share_on_the_near_atoms": 0.93, "largest_shares": {"N268": 0.5, "O209": 0.24}}], "included_correction_for_periodic_images_eV": 0.04, "near_atoms_angstrom": {"N268": [0.03, 0.11, -0.19], "O209": [0.14, 0.47, -1.66], "Hf13": [1.52, 1.13, 1.19], "Hf20": [-1.62, -0.29, 1.57], "Hf4": [0.35, -1.58, -1.71], "Hf9": [-1.0, 1.96, -0.91], "O76": [0.27, 0.03, 2.51], "O101": [-1.74, -2.01, 0.38], "O100": [-2.11, 1.55, 0.8], "O107": [0.56, 2.77, 0.23], "O99": [2.6, -0.64, 0.96], "O125": [2.61, 1.49, -0.61], "O131": [2.29, -1.39, -1.8], "O137": [-2.03, -1.52, -2.27], "O126": [0.26, -3.36, -0.77], "O217": [-2.67, 1.01, -1.98], "Si180": [-2.61, -0.24, -3.03], "O144": [-1.96, 0.16, -4.45], "O139": [-4.29, -0.54, -3.17]}}, "change of HSE06's formation energy in a cell of twice the area, eV": -0.01, "higher_forms_without_the_electronic_search": {"r²SCAN": [{"eV_higher": 0.73, "net_spin_moment_mu_B": 0, "new_bonds_angstrom": {"Hf4–N268": 2.16, "Hf9–N268": 2.2, "Hf13–N268": 2.66, "Hf20–N268": 2.7, "O209–N268": 1.62}, "broken_bonds_angstrom": {"Hf4–O101": 3.17}}, {"eV_higher": 0.78, "net_spin_moment_mu_B": 0, "new_bonds_angstrom": {"Hf4–N268": 2.12, "Hf9–N268": 2.19, "Hf13–O209": 2.32, "Hf20–N268": 2.28, "O139–Si180": 1.71, "O209–N268": 1.52}, "broken_bonds_angstrom": {"Hf4–O101": 3.21, "Si180–O209": 4.16}}, {"eV_higher": 0.96, "net_spin_moment_mu_B": 2, "new_bonds_angstrom": {"Hf4–N268": 2.25, "Hf9–N268": 2.58, "Hf13–N268": 2.43, "Hf20–N268": 2.46}, "broken_bonds_angstrom": {"Hf4–O101": 3.08}}]}}, {"charge": "0", "formation_energy_eV": {"HSE06": 5.61, "HISS": 5.8, "r²SCAN": 5.52}, "in_HSE06": {"net_spin_moment_mu_B": 1, "atoms": [{"atom": "N268", "bonds_angstrom": {"Hf4": 2.253, "Hf13": 2.267, "Hf20": 2.284, "Hf9": 2.31}, "bond_angles_degrees": [93.8, 96.5, 99.2, 109.4, 122.9, 127.4], "iao_charge": -0.77}, {"atom": "Hf4", "bonds_angstrom": {"O131": 1.927, "O203": 1.954, "O126": 2.024, "O209": 2.161, "N268": 2.253, "O137": 2.571}, "iao_charge": 1.57, "iao_charge_in_the_clean_stack": 1.6}, {"atom": "O101", "bonds_angstrom": {"Hf10": 2.051, "Hf14": 2.053, "Hf20": 2.094}, "bond_angles_degrees": [111.6, 111.9, 132.6], "iao_charge": -0.75, "iao_charge_in_the_clean_stack": -0.78}], "new_bonds_angstrom": {"Hf4–N268": 2.25, "Hf9–N268": 2.31, "Hf13–N268": 2.27, "Hf20–N268": 2.28}, "broken_bonds_angstrom": {"Hf4–O101": 3.03}, "largest_move_of_a_host_atom_angstrom": {"within 5 Å": 0.2, "beyond": 0.09}, "hirshfeld_spins": {"N268": 0.65, "O209": 0.11}, "hyperfine_couplings_MHz": [{"atom": "N268", "isotope": "N-14", "isotropic": 17.7, "principal_values": [-17.5, -17.0, 87.8]}, {"atom": "O209", "isotope": "O-17", "isotropic": -32.5, "principal_values": [-74.1, -11.8, -11.5]}, {"atom": "O76", "isotope": "O-17", "isotropic": -18.3, "principal_values": [-35.3, -9.8, -9.8]}, {"atom": "Hf9", "isotope": "Hf-177", "isotropic": 14.3, "principal_values": [9.0, 9.6, 24.3]}], "localised_orbitals": [{"eV": -0.06, "spin": "up", "filling": 1.0, "share_on_the_near_atoms": 0.43, "largest_shares": {"N268": 0.23, "O249": 0.08, "O203": 0.06, "O209": 0.05}}, {"eV": 0.1, "spin": "up", "filling": 1.0, "share_on_the_near_atoms": 0.71, "largest_shares": {"N268": 0.39, "O101": 0.12}}, {"eV": 0.22, "spin": "down", "filling": 1.0, "share_on_the_near_atoms": 0.78, "largest_shares": {"N268": 0.49, "O203": 0.08}}, {"eV": 0.39, "spin": "down", "filling": 1.0, "share_on_the_near_atoms": 0.86, "largest_shares": {"N268": 0.53, "O101": 0.1}}, {"eV": 3.06, "spin": "down", "filling": 0.0, "share_on_the_near_atoms": 0.93, "largest_shares": {"N268": 0.58, "O209": 0.11}}], "included_correction_for_periodic_images_eV": 0.0, "near_atoms_angstrom": {"N268": [0.0, 0.0, 0.0], "Hf4": [0.39, -1.49, -1.64], "Hf13": [1.53, 1.14, 1.22], "Hf20": [-1.59, -0.31, 1.61], "Hf9": [-0.92, 1.91, -0.91], "O209": [-0.39, 0.4, -2.32], "O76": [0.31, 0.02, 2.59], "O100": [-2.08, 1.52, 0.78], "O101": [-1.77, -2.03, 0.42], "O107": [0.53, 2.75, 0.29], "O99": [2.57, -0.65, 0.97], "O125": [2.56, 1.52, -0.63], "O131": [2.29, -1.26, -1.85], "O126": [0.29, -3.31, -0.75], "O137": [-2.1, -1.51, -2.26], "Si180": [-1.89, -0.03, -2.88], "O217": [-2.7, 1.07, -1.97], "Hf14": [-0.72, -3.61, 1.21], "O203": [0.13, -1.95, -3.52], "Hf10": [-3.19, -2.65, -0.91]}}, "change of HSE06's formation energy in a cell of twice the area, eV": 0.0}, {"charge": "−1", "formation_energy_eV": {"HSE06": 7.42, "HISS": 8.25, "r²SCAN": 6.66}, "in_HSE06": {"net_spin_moment_mu_B": 0, "atoms": [{"atom": "N268", "bonds_angstrom": {"Hf13": 2.13, "Hf9": 2.14, "Hf20": 2.155, "Hf4": 2.205}, "bond_angles_degrees": [99.9, 100.6, 102.1, 105.0, 118.6, 126.7], "iao_charge": -0.96}], "new_bonds_angstrom": {"Hf4–N268": 2.21, "Hf9–N268": 2.14, "Hf13–N268": 2.13, "Hf20–N268": 2.15}, "largest_move_of_a_host_atom_angstrom": {"within 5 Å": 0.11, "beyond": 0.05}, "localised_orbitals": [{"eV": 0.66, "spin": "both", "filling": 1.0, "share_on_the_near_atoms": 0.84, "largest_shares": {"N268": 0.5, "O101": 0.08}}, {"eV": 0.71, "spin": "both", "filling": 1.0, "share_on_the_near_atoms": 0.83, "largest_shares": {"N268": 0.49, "O100": 0.09}}, {"eV": 0.81, "spin": "both", "filling": 1.0, "share_on_the_near_atoms": 0.87, "largest_shares": {"N268": 0.52, "O209": 0.1}}], "included_correction_for_periodic_images_eV": 0.04, "near_atoms_angstrom": {"N268": [-0.04, 0.12, 0.06], "Hf4": [0.28, -1.38, -1.53], "Hf13": [1.47, 1.09, 1.2], "Hf20": [-1.5, -0.29, 1.59], "Hf9": [-0.89, 1.81, -0.94], "O209": [-0.43, 0.43, -2.49], "O101": [-1.71, -2.01, 0.38], "O100": [-2.12, 1.51, 0.76], "O76": [0.35, 0.01, 2.71], "O107": [0.58, 2.78, 0.24], "O99": [2.61, -0.65, 1.0], "O131": [2.19, -1.2, -1.77], "O125": [2.6, 1.52, -0.6], "O126": [0.31, -3.29, -0.72], "O137": [-2.13, -1.5, -2.28], "Si180": [-1.93, -0.03, -2.94], "O217": [-2.72, 1.06, -2.0]}}, "change of HSE06's formation energy in a cell of twice the area, eV": 0.0, "higher_forms_without_the_electronic_search": {"r²SCAN": [{"eV_higher": 1.06, "net_spin_moment_mu_B": 0, "new_bonds_angstrom": {"Hf2–O131": 2.11, "Hf4–N268": 2.12, "Hf9–N268": 2.16, "Hf13–N268": 2.13, "Hf20–N268": 2.16}, "broken_bonds_angstrom": {"Hf4–O131": 3.16}}]}}], "to_add_to_HSE06's_formation_energies_eV": {"with O from monoclinic HfO₂ that is in equilibrium with the element Hf": -5.45}, "charges_tried_and_not_held": {"r²SCAN": {"−2": "an electron lay in the stack's own empty states, wholly or in part", "−3": "an electron lay in the stack's own empty states, wholly or in part"}}, "agreement_of_the_functionals": {"formation_energies_of_one_sign": "4 of 7"}, "run_times": ["r²SCAN relaxation in our DFT code (267 atoms): 128 s on 16 vCPUs (AMD EPYC).", "search of the defect's forms with the learned potential PET-MAD, 2 runs (267 atoms): 156 to 171 s each on 16 vCPUs (Intel Xeon).", "r²SCAN single point with a search for lower states in our DFT code (267 atoms): 174 s on 32 vCPUs (AMD EPYC).", "r²SCAN rough single points on the proposed forms in our DFT code, 3 runs (267 atoms): 175 to 327 s each on 16 vCPUs (AMD EPYC 9755, Intel Xeon 6975P-C, Intel Xeon Platinum 8488C).", "r²SCAN relaxation in our DFT code, 45 runs (267 atoms): 14 to 59 s each on one H100.", "relaxations with a learned potential, and not DFT, 13 runs (267 atoms): 8 to 21 s each on one shared H100.", "r²SCAN single point with a search for lower states in our DFT code, 7 runs (267 atoms): 18 to 40 s each on one H100.", "HSE06 relaxation in our DFT code (267 atoms): 445 s on 32 vCPUs (AMD EPYC).", "HSE06 single point with a search for lower states in our DFT code (267 atoms): 61 s on one H200.", "HSE06 relaxation in our DFT code, 15 runs (267 to 534 atoms): 23 to 195 s each on one H100.", "HSE06 single point with a search for lower states in our DFT code, 15 runs (267 atoms): 58 to 282 s each on one H100.", "HISS single point with a search for lower states in our DFT code, 7 runs (267 atoms): 79 to 199 s each on one H100.", "HISS single point with a search for lower states in our DFT code (267 atoms): 89 s on one H200.", "TASK single point with a search for lower states in our DFT code, 7 runs (267 atoms): 19 to 39 s each on one H100.", "TASK single point with a search for lower states in our DFT code (267 atoms): 20 s on one H200."]}